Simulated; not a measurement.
{"formula": "Sn3Bi4", "space_group": "P-43m", "property": "electric field gradients and quadrupole couplings", "method": {"name": "r²SCAN+rVV10", "program": "dft", "known_error": "In our tests on 74 crystals, 83 quadrupole couplings of various elements lay typically 10% from the measured ones, and within 25% four times in five, though small ones can be far off."}, "notes": ["The gradients are for atoms at rest. Vzz is the tensor's principal value of largest size. A coupling is the size of eQVzz/h, for the isotope's tabulated quadrupole moment Q (Stone, IAEA, INDC(NDS)-0833, 2021, and for Bi arXiv:2503.19488). The gradients are calculated with harder PAW data than usual, which can change the gradients at elements other than Bi by about a tenth.", "Spin–orbit coupling is left out, which can move the gradients at and beside Sn and Bi. In our tests it moved some heavy elements' by next to nothing, and Bi's in Bi₂Se₃ by over half.", "The remaining notes are on the crystal's structure and ground state.", "Without spin–orbit coupling, the gap in r²SCAN+rVV10 of a compound of Pb, Bi or Po can be far wider than the real one, as it is in PbTe and Bi₂Te₃.", "With spin–orbit coupling a gap in r²SCAN+rVV10 is usually too narrow, so it needn't be nearer the real one than the gap without."], "values": {"sites": {"Sn": {"Vzz_1e21_V_per_m2": 2.48, "asymmetry": 0.0}, "Bi": {"Vzz_1e21_V_per_m2": -6.89, "asymmetry": 0.0, "Vzz_axis": "along ⟨111⟩", "isotope": "209Bi", "quadrupole_coupling_size_MHz": 70.3, "highest_NQR_line_MHz": 11.7}}}, "structure": {"cell": {"a": 6.38}, "sites": [["Sn", "3c", 0, 0.5, 0.5], ["Bi", "4e", 0.2114, 0.2114, 0.2114]], "relaxed_in": "r²SCAN+rVV10", "starting_structure": "a guess, made by putting other elements into another crystal's structure, and relaxing or resizing it with learned potentials"}, "ground_state": {"method": "r²SCAN+rVV10", "program": "dft", "energy_above_hull_meV_per_atom": 71, "magnetic_order": "none"}, "notes_on_the_results": {"notes": ["Among the atoms of Bi, Vzz lies along 4 different directions.", "By Löwdin's projections, Bi's p orbital along the axis of Vzz holds 1.13 electrons, and the two across it 1.03 each on average. These counts move charge from anions to cations, so they compare only between sites with like neighbours, and to about 0.03 electron. In our tests an imbalance of under 0.2 electron followed the gradient poorly.", "The remaining notes are on the crystal's structure and ground state.", "Spin–orbit coupling takes the ground state's density of states at the Fermi level from 0.00 to 0.10 per eV per atom."]}, "run_times": {"this_property": ["r²SCAN+rVV10 single point with electric field gradients (7 atoms, 128 k-points, 800 eV cutoff): 42 s on 4 vCPUs (Intel Xeon).", "r²SCAN+rVV10 single point (7 atoms, 128 k-points): 9 s on 4 vCPUs (AMD EPYC).", "Together these used 3.4 vCPU-minutes."]}}